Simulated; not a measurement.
{"formula": "K2LaNpTe4", "space_group": "P2/m", "property": "refractive index and optical absorption", "method": {"name": "r²SCAN+rVV10 by independent particles, moved to HSE06's gap, without excitons, local fields, phonons or spin–orbit coupling", "program": "dft", "known_error": "We have no test on magnets, and in our tests on 54 other crystals with direct gaps over 1.2 eV, it missed the refractive index measured below the gap by 3% on average."}, "notes": ["Spin–orbit coupling, which is left out, splits a partly filled f shell, and may change the gap and this spectrum markedly.", "The onsets share the error of HSE06's gap. We have no test on such magnets, and in our tests on four magnetic dioxides of actinides HSE06 missed the measured gap by 0.3 eV on average.", "The remaining notes are on the crystal's structure and ground state.", "A partly filled 5f shell has several states in r²SCAN, and a calculation can end in one that is up to 0.1 eV per atom above the lowest, with another gap and another ranking of the magnetic orders.", "The ground state's moments on neptunium are the spins alone, without the orbital moments that spin–orbit coupling brings. The real moments on neptunium, and their order, may be quite different, or they may vanish.", "With moments on an open 5f shell, the gap in r²SCAN+rVV10 was typically one to two thirds of HSE06's in our tests, both without spin–orbit coupling, which may narrow them.", "With spin–orbit coupling a gap in r²SCAN+rVV10 is usually too narrow, so it needn't be nearer the real one than the gap without.", "r²SCAN+rVV10 can choose the wrong magnetic order, or give one to a crystal that really has none."], "caution": "The crystal's structure or ground state is in some doubt; see the notes after the results.", "structure": {"cell": {"a": 8.038, "b": 4.64, "c": 8.497, "beta": 108.35}, "sites": [["K", "1a", 0, 0, 0], ["K", "1e", 0.5, 0.5, 0], ["La", "1f", 0, 0.5, 0.5], ["Np", "1g", 0.5, 0, 0.5], ["Te", "2m", 0.2443, 0, 0.7198], ["Te", "2n", 0.2653, 0.5, 0.2829]], "relaxed_in": "r²SCAN+rVV10", "starting_structure": "a calculated one from the Alexandria database"}, "values": {"refractive_index_at_long_wavelengths": 2.46, "electronic_permittivity": 6.07, "refractive_index_at_589_nm": 2.9, "refractive_index_at_589_nm_by_polarisation": {"nearly perpendicular to the ab plane": 2.49, "along b": 3.02, "at 7° from a": 3.16}, "birefringence_at_long_wavelengths": 0.249, "birefringence_at_589_nm": 0.666, "abbe_number": null, "onset_of_direct_absorption_at_1_per_μm_eV": 1.86, "onset_above_band_gap_eV": 0.28, "onset_of_direct_absorption_at_10_per_μm_eV": 2.35, "direct_absorption_at_589_nm_per_μm": 2.8, "efficiency_of_an_ideal_solar_cell_0.5_μm_thick_by_direct_absorption_percent": 23.4}, "ground_state": {"method": "r²SCAN+rVV10", "program": "dft", "energy_above_hull_meV_per_atom": 0, "magnetic_order": "ferromagnetic", "kind_of_order_is_decided_in_this_method": false}, "notes_on_the_results": {"notes": ["Every transition is moved up by 0.72 eV, which makes the least direct gap 1.61 eV, as in HSE06. The band gap in HSE06 is 1.58 eV, and without phonons nothing is absorbed between the two.", "The transition across r²SCAN+rVV10's least direct gap, at Γ, is weak: its Kane energy 2|p|²/m is 0.40 eV, as a mean over polarisations. The first transition at that point whose mean Kane energy is 1 eV or more lies 1.01 eV higher.", "Some polarisation reaches 1 per μm at 1.64 eV, and at 2.37 eV all of them do, a spread of 0.72 eV. The first polarisation lies along b and the last nearly perpendicular to the ab plane, 90° apart.", "Up to 9 eV, the mean ε₂, smoothed by 0.1 eV, has peaks of 2.4 at 2.4 eV, 6.4 at 4.3 eV and 8.5 at 6.2 eV.", "Light of 589 nm lies above the direct gap, so the index there is the real part of a complex one, which we haven't tested and which can change fast with the wavelength. The mean index doesn't rise from 656 nm to 486, where it is 2.75 and 2.67, so it has no Abbe number.", "Sunlight (AM1.5G) offers 26.3 mA/cm² above the band gap of 1.58 eV, of which a film 500 nm thick on a mirror, with no reflection at its front, absorbs 19.9. With only the radiative loss of a perfect absorber with that gap, a film's efficiency would be 23.4%.", "In a magnet one shift for all transitions is crude, and those within an ion's own shell, which colour many such crystals, are missing. With Np, spin–orbit coupling could lower the edge by anything from almost nothing to about 1.2 eV, and no value from this spectrum is corrected for that. If p, d or f levels of Np and Te form a band edge, spin–orbit coupling mixes them, which can brighten a weak or forbidden transition, though not one that parity forbids, and can shrink the spread between polarisations. r²SCAN+rVV10 misplaces the f levels of La and Np, so the transitions from or to them are unreliable.", "The remaining notes are on the crystal's structure and ground state.", "The magnetic order is undecided, since the states that were compared may fill their orbitals differently."]}, "run_times": {"this_property": ["HSE06 single point with band energies, with its SCF unconverged (8 atoms, 45 k-points, bands at 8 k-points, spin-polarised): 2.0 min on 16 vCPUs (Intel Xeon).", "HSE06 single point with band energies, 2 runs (8 atoms, 45 k-points, bands at 8 k-points, spin-polarised): 9.1 to 16 min each on 16 vCPUs (Intel Xeon).", "PBEsol+U single point, 2 runs (8 atoms, 12 k-points, spin-polarised): 14 to 61 s each on 4 vCPUs.", "PBEsol+U search for the lowest filling of the orbitals (8 atoms, 12 k-points, spin-polarised, light settings): 2.4 min on 4 vCPUs (Intel Xeon).", "r²SCAN+rVV10 single point with independent-particle optics, 2 runs (8 atoms, 128 k-points, spin-polarised): 9.1 min (1 k-point for the optics, 39 empty bands) and 18 min (76 empty bands, k·p interpolation between the k-points) on 16 vCPUs.", "Together these used 15 vCPU-hours."]}}